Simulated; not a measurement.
{"formula": "LaY7O12", "space_group": "C2/c", "property": "Bader charges", "method": {"name": "r²SCAN, with Bader's analysis of the density", "program": "our DFT code", "known_error": "In our tests on over 100 crystals, our DFT code's and VASP's mean charges of an element differed by 0.01 e in the median, and by about 0.3 e at most, in perchlorates, where our DFT code's match a calculation with all the electrons."}, "notes": ["A Bader charge is not an oxidation state: in a salt it's usually smaller, and in an alloy it also counts how the atoms share the space.", "Our own script averages the atoms' charges, and gives any maximum of the density on a bond between two like atoms of a non-metal or metalloid to those atoms.", "The remaining notes are on the crystal's structure and ground state.", "The gap in r²SCAN is typically 20 to 30% too narrow, by our tests."], "values": {"mean_charges_e": {"La": 2.1, "Y": 2.21, "O": -1.46}, "mean_basin_volumes_Å3": {"La": 19.0, "Y": 13.0, "O": 16.4}}, "structure": {"cell": {"a": 15.083, "b": 10.706, "c": 10.697, "beta": 134.75}, "sites": [["La", "4a", 0, 0, 0], ["Y", "4b", 0, 0.5, 0], ["Y", "4e", 0, 0.2235, 0.25], ["Y", "4e", 0, 0.7151, 0.25], ["Y", "8f", 0.2194, 0.2513, 0.721], ["Y", "8f", 0.2463, 0.4982, 0.5269], ["O", "8f", 0.0967, 0.3718, 0.4577], ["O", "8f", 0.1067, 0.1333, 0.7555], ["O", "8f", 0.1278, 0.3584, 0.0296], ["O", "8f", 0.1333, 0.1453, 0.2381], ["O", "8f", 0.1407, 0.404, 0.7699], ["O", "8f", 0.1463, 0.107, 0.5146]], "relaxed_in": "r²SCAN", "starting_structure": "an ordered model of a disordered alloy, made by putting other elements into a structure from the Materials Project or the Crystallography Open Database and relaxing it with the learned potential PET-OMat"}, "ground_state": {"method": "r²SCAN", "program": "our DFT code", "energy_above_hull_meV_per_atom": 13, "magnetic_order": "none"}, "run_times": {"this_property": ["Our DFT code, r²SCAN single point with Bader charges (40 atoms, 4×4×4 k-mesh): 25 s on 16 vCPUs (AMD EPYC)."]}}